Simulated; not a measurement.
{"material": "amorphous SiO₂/largely crystalline HfO₂ with an oxide layer of 75% U and 25% Al", "family": "dipole layers between amorphous silica and largely crystalline hafnia", "design": {"dopant": "U", "codopant": "Al", "share": 25}, "added_cations_1e14_per_cm2": {"Al": 1.81, "U": 5.44}, "method": "Learned potentials made this structure. NEP89 quenched the two films, and PET-MAD relaxed them, and then, with every mass set to 25 u, melted the middle of the stack at 5000 K, held it at 3200 K for 4.5 ps, cooled it to 1400 K in 9 ps and then to 100 K, and relaxed it. r²SCAN at 500 eV (PAW, Γ point, dipole correction) then relaxed it for up to 12 steps, towards 0.12 eV/Å. Atoms tagged 0 stayed where the potentials put them, and those tagged 2 moved as one body. The undoped stacks' and crystalline oxides' values were calculated beforehand in the DFT code, with the same PAW files. A threshold shift is the vacuum step of a blank, which is the same stack with a layer of HfO₂, less this stack's.", "check_against_measurements": "This method missed its check: for six elements, differences between mean shifts were 0.32 V off, where 0.25 was allowed and predicting no change gives 0.44. That supports a large change's direction, and not its size. The other quantities are unchecked. Measured with Al alone, in other stacks: +40 mV for each 10¹⁴/cm² (Suarez-Segovia et al., IEEE Electron Device Letters), and +0.12 V for 0.56 nm of its oxide (Zheng et al., IEEE Transactions on Electron Devices, 2022). No measured shift was compared for U.", "limits": "There is no silicon channel, gate metal or fixed charge, and the layer was put at the interface by hand. The potentials have no explicit long-range electrostatics. PET-MAD's energies favour large dipoles more than r²SCAN's do, so it probably exaggerates differences between layers. The slab's free faces can set its gap. The melt's height is fixed by an assumed volume for each oxide, which the added thickness mostly repeats.", "note": "This is one small glass. Its step scatters from glass to glass by 0.6 to 1.2 V, depending on the layer, so only the mean of many is a prediction. A state's shares are as the DFT code divides it among the atoms, and another division would give other shares.", "zero_of_the_shifts": "The blank only adds HfO₂ to HfO₂, which should shift nothing, yet its vacuum step lies 0.26 ± 0.05 V from that of the stack with no layer, for an unknown cause. So the zero of these shifts is unsure by about that much, and those from the blank were mostly more negative than the measured ones. This layer's mean shift is negative from the blank and positive from the stack with no layer, so the calculation doesn't show which way it moves a threshold.", "threshold_shift_of_all_cells_V": {"mean": -0.113, "standard_error": 0.063, "cells": 118, "mean_from_the_stack_with_no_layer": 0.161}, "r2SCAN": {"vacuum_step_hafnia_less_silica_eV": -1.461, "slab_gap_eV": 1.758, "highest_filled_state_shares": {"Si": 0.0, "O": 0.95, "Hf": 0.04, "Al": 0.0, "U": 0.01}, "lowest_empty_state_shares": {"Si": 0.0, "O": 0.1, "Hf": 0.0, "Al": 0.0, "U": 0.9}, "threshold_shift_V": -0.631, "largest_force_left_eV_per_angstrom": 0.111, "dopants": {"Al": {"effective_coordination_number": 4.79, "oxygen_bond_angstrom": 1.851, "share_of_its_oxygens_on_Si": 0.2, "share_of_its_oxygens_on_Hf": 1.0}, "U": {"effective_coordination_number": 4.03, "oxygen_bond_angstrom": 1.994, "share_of_its_oxygens_on_Si": 0.28, "share_of_its_oxygens_on_Hf": 0.44}}, "Si_O_Si_bridges": 41, "oxygens_on_one_Si": 16, "O_O_bonds": 0}, "structure_from_the_learned_potentials": {"cell_angstrom": [10.5, 10.5, 30.0], "elements": "Si O Si Si Si O O O O Si O O Si O O O O O Si O O Si O O Si Si O Si O Si O O O O Si O O Si O Si O O O Si Si O Si Si Si O Si O O O Si O O O O O O O O Si O O O O O Si O O O Hf Hf Hf Hf Hf Hf O Hf O Hf O O O O O Hf Hf O O O O Hf O O O Hf O O O O O Hf O O O O Hf Hf Hf Hf O O O O O O O O Hf O Hf O O O Hf O O O O Hf O O O O Hf O Hf O O Hf O O O O Al O O O U O O O O O O O U U O O U O Al O O U O O O U", "tags": "11110110001110111110001100100110001001000111100100111100011001000011011112122121111121212221122221111212121121221211221111211221112211222222122211111111111111111111111111111", "positions_angstrom": [[8.944, 8.853, 11.581], [7.885, 10.134, 11.522], [6.52, 7.556, 11.757], [2.652, 7.919, 9.275], [8.864, 7.868, 6.293], [8.044, 1.198, 13.78], [3.355, 1.757, 13.316], [5.533, 2.681, 6.63], [7.373, 4.471, 5.99], [2.384, 2.802, 8.846], [2.17, 8.031, 13.352], [9.364, 3.905, 10.192], [5.811, 4.621, 11.619], [10.433, 10.126, 8.521], [3.313, 9.399, 9.261], [9.15, 1.391, 9.745], [9.157, 8.262, 10.083], [3.327, 1.646, 9.603], [7.976, 7.454, 9.329], [9.747, 3.645, 5.342], [7.304, 3.575, 8.435], [9.928, 2.061, 5.722], [5.839, 6.182, 12.184], [10.456, 9.084, 12.123], [4.35, 5.27, 8.75], [6.373, 3.944, 7.141], [1.941, 7.753, 10.735], [0.784, 9.171, 7.509], [3.167, 4.187, 8.631], [4.865, 2.29, 13.148], [4.699, 3.734, 12.428], [6.188, 0.344, 5.612], [8.029, 0.079, 7.457], [1.421, 7.861, 8.195], [10.132, 2.511, 10.446], [2.064, 2.247, 7.383], [4.922, 0.519, 7.964], [8.65, 2.237, 19.76], [10.311, 8.581, 6.372], [8.949, 4.845, 6.123], [3.718, 6.763, 8.83], [5.804, 1.203, 12.367], [8.035, 7.729, 12.362], [8.536, 4.497, 8.981], [4.168, 0.28, 9.34], [1.906, 10.106, 6.826], [2.13, 1.106, 6.249], [6.269, 10.368, 11.606], [5.07, 1.144, 6.464], [5.334, 5.141, 7.482], [4.092, 7.009, 16.308], [8.406, 0.495, 16.687], [3.999, 3.902, 18.906], [7.98, 5.875, 9.559], [7.746, 10.481, 5.851], [3.649, 1.097, 5.666], [9.071, 6.394, 5.618], [5.215, 4.852, 10.091], [3.416, 9.239, 18.694], [9.815, 1.931, 7.351], [0.899, 1.515, 5.251], [0.276, 6.603, 14.326], [9.45, 4.824, 7.68], [9.256, 0.728, 8.29], [8.181, 7.773, 7.778], [7.981, 8.925, 5.412], [9.372, 5.246, 16.667], [5.471, 0.016, 10.24], [8.751, 1.072, 5.134], [1.557, 8.739, 11.982], [6.599, 7.829, 10.127], [1.065, 2.785, 9.75], [5.414, 0.179, 16.946], [6.995, 9.301, 24.437], [5.35, 7.579, 19.208], [8.745, 6.717, 23.338], [5.242, 1.466, 23.335], [3.495, 5.202, 20.619], [5.243, 6.715, 23.339], [5.288, 6.505, 21.175], [6.836, 5.16, 20.797], [5.179, 3.94, 21.014], [10.322, 1.293, 17.219], [3.814, 5.42, 16.349], [1.742, 0.096, 24.806], [9.885, 3.432, 20.294], [10.498, 5.309, 22.858], [3.498, 6.634, 19.254], [10.494, 9.304, 24.438], [1.743, 6.716, 23.342], [10.49, 0.058, 22.853], [1.628, 1.315, 21.05], [1.249, 2.651, 18.06], [3.492, 0.053, 22.851], [10.494, 4.052, 24.439], [6.995, 2.579, 23.047], [1.741, 2.902, 24.863], [5.165, 9.213, 20.581], [3.374, 0.198, 17.257], [10.082, 1.211, 19.342], [8.644, 6.321, 21.159], [8.745, 8.153, 24.865], [1.717, 9.246, 20.519], [5.243, 0.094, 24.808], [7.04, 10.134, 20.733], [10.495, 7.834, 23.047], [5.223, 7.641, 17.247], [2.675, 10.454, 15.299], [8.742, 0.095, 24.812], [3.517, 10.387, 20.558], [8.745, 1.466, 23.337], [3.494, 9.302, 24.436], [10.467, 10.311, 20.781], [1.743, 8.156, 24.866], [5.254, 1.181, 21.182], [1.385, 5.404, 17.602], [6.996, 0.052, 22.852], [3.493, 7.828, 23.05], [7.979, 2.97, 15.568], [8.714, 1.302, 21.26], [6.627, 5.372, 16.165], [5.445, 2.5, 19.558], [10.493, 2.586, 23.044], [2.116, 2.018, 14.839], [6.643, 5.873, 18.956], [6.994, 7.828, 23.048], [8.74, 5.344, 24.809], [2.861, 3.923, 17.3], [7.287, 8.417, 19.489], [7.407, 3.4, 19.979], [5.244, 2.902, 24.862], [3.49, 5.301, 22.856], [0.165, 5.319, 20.762], [1.793, 4.062, 20.402], [6.991, 5.302, 22.854], [3.493, 2.579, 23.048], [5.242, 5.343, 24.812], [3.492, 4.05, 24.439], [8.745, 2.903, 24.865], [1.741, 1.468, 23.334], [7.276, 1.078, 19.346], [5.244, 8.153, 24.862], [6.994, 4.05, 24.437], [1.743, 5.345, 24.818], [8.841, 9.141, 21.264], [5.58, 2.38, 14.632], [1.297, 10.372, 17.596], [8.911, 7.826, 19.968], [10.188, 2.199, 12.008], [3.822, 1.216, 19.047], [3.33, 2.14, 16.442], [1.363, 8.234, 18.481], [10.305, 6.722, 19.401], [2.609, 7.675, 16.672], [1.756, 3.955, 15.346], [2.567, 10.008, 12.059], [4.364, 7.558, 14.787], [5.665, 8.905, 12.228], [10.068, 9.094, 19.144], [3.737, 9.267, 13.816], [7.68, 4.39, 17.247], [7.176, 3.832, 11.962], [0.221, 1.636, 15.298], [0.818, 5.961, 15.876], [1.786, 6.401, 21.297], [0.973, 2.572, 19.848], [9.415, 4.497, 13.571], [0.19, 7.773, 17.002], [6.747, 1.271, 15.951], [8.877, 2.806, 18.056], [6.184, 2.825, 17.532], [5.227, 10.162, 14.457], [8.688, 2.898, 13.438]]}, "structure_after_r2SCAN": {"cell_angstrom": [10.5, 10.5, 30.0], "elements": "Si O Si Si Si O O O O Si O O Si O O O O O Si O O Si O O Si Si O Si O Si O O O O Si O O Si O Si O O O Si Si O Si Si Si O Si O O O Si O O O O O O O O Si O O O O O Si O O O Hf Hf Hf Hf Hf Hf O Hf O Hf O O O O O Hf Hf O O O O Hf O O O Hf O O O O O Hf O O O O Hf Hf Hf Hf O O O O O O O O Hf O Hf O O O Hf O O O O Hf O O O O Hf O Hf O O Hf O O O O Al O O O U O O O O O O O U U O O U O Al O O U O O O U", "tags": "11110110001110111110001100100110001001000111100100111100011001000011011112122121111121212221122221111212121121221211221111211221112211222222122211111111111111111111111111111", "positions_angstrom": [[8.753, 9.012, 11.591], [7.71, 10.303, 11.674], [6.351, 7.663, 11.744], [2.642, 7.92, 9.282], [8.864, 7.868, 6.293], [7.658, 1.494, 13.836], [2.935, 2.065, 13.234], [5.533, 2.681, 6.63], [7.373, 4.471, 5.99], [2.384, 2.802, 8.846], [1.893, 8.177, 13.363], [9.315, 3.917, 10.198], [5.72, 4.73, 11.632], [10.433, 10.126, 8.521], [3.331, 9.39, 9.291], [9.183, 1.383, 9.764], [8.931, 8.466, 10.076], [3.306, 1.643, 9.606], [7.868, 7.51, 9.325], [9.747, 3.645, 5.342], [7.304, 3.575, 8.435], [9.928, 2.061, 5.722], [5.682, 6.286, 12.194], [10.295, 9.215, 12.054], [4.35, 5.27, 8.75], [6.373, 3.944, 7.141], [1.862, 7.811, 10.731], [0.784, 9.171, 7.509], [3.167, 4.187, 8.631], [4.494, 2.44, 13.106], [4.545, 3.845, 12.328], [6.188, 0.344, 5.612], [8.029, 0.079, 7.457], [1.421, 7.861, 8.195], [10.116, 2.545, 10.482], [2.064, 2.247, 7.383], [4.922, 0.519, 7.964], [8.074, 2.641, 19.744], [10.311, 8.581, 6.372], [8.949, 4.845, 6.123], [3.718, 6.763, 8.83], [5.384, 1.231, 12.45], [7.864, 7.855, 12.345], [8.518, 4.536, 8.98], [4.16, 0.291, 9.332], [1.906, 10.106, 6.826], [2.13, 1.106, 6.249], [6.082, 10.482, 11.7], [5.07, 1.144, 6.464], [5.334, 5.141, 7.482], [3.59, 7.349, 16.361], [7.962, 0.876, 16.697], [3.383, 4.242, 18.931], [7.987, 5.932, 9.573], [7.746, 10.481, 5.851], [3.649, 1.097, 5.666], [9.071, 6.394, 5.618], [5.243, 4.897, 10.073], [2.802, 9.616, 18.683], [9.815, 1.931, 7.351], [0.899, 1.515, 5.251], [-0.383, 7.127, 14.314], [9.45, 4.824, 7.68], [9.256, 0.728, 8.29], [8.181, 7.773, 7.778], [7.981, 8.925, 5.412], [8.863, 5.625, 16.496], [5.46, 0.109, 10.254], [8.751, 1.072, 5.134], [1.377, 8.809, 11.933], [6.452, 7.838, 10.105], [1.064, 2.825, 9.786], [4.951, 0.611, 16.986], [6.411, 9.712, 24.441], [4.791, 7.973, 19.251], [8.161, 7.128, 23.342], [4.658, 1.876, 23.339], [2.908, 5.59, 20.628], [4.658, 7.125, 23.343], [4.727, 6.905, 21.175], [6.269, 5.558, 20.812], [4.612, 4.344, 21.014], [9.845, 1.713, 17.205], [3.382, 5.764, 16.451], [1.157, 0.507, 24.81], [9.302, 3.835, 20.293], [9.914, 5.719, 22.862], [2.951, 7.002, 19.256], [9.91, 9.714, 24.441], [1.158, 7.126, 23.346], [9.906, 0.468, 22.857], [1.05, 1.725, 21.039], [0.684, 3.066, 18.07], [2.907, 0.464, 22.855], [9.91, 4.462, 24.443], [6.41, 2.989, 23.051], [1.157, 3.313, 24.867], [4.577, 9.626, 20.573], [2.902, 0.544, 17.212], [9.514, 1.614, 19.316], [8.067, 6.736, 21.163], [8.161, 8.563, 24.868], [1.133, 9.661, 20.494], [4.658, 0.504, 24.812], [6.464, 10.554, 20.738], [9.91, 8.245, 23.051], [4.653, 8.099, 17.293], [2.323, 10.781, 15.218], [8.157, 0.505, 24.816], [2.932, 10.798, 20.557], [8.16, 1.877, 23.341], [2.91, 9.712, 24.44], [9.883, 10.721, 20.786], [1.159, 8.566, 24.87], [4.678, 1.593, 21.172], [0.828, 5.758, 17.467], [6.411, 0.462, 22.856], [2.908, 8.238, 23.054], [7.481, 3.356, 15.538], [8.131, 1.703, 21.242], [6.174, 5.827, 16.157], [4.865, 2.91, 19.561], [9.909, 2.996, 23.048], [1.684, 2.371, 14.755], [6.103, 6.27, 18.956], [6.41, 8.239, 23.052], [8.156, 5.754, 24.813], [2.314, 4.282, 17.271], [6.713, 8.839, 19.499], [6.831, 3.808, 19.957], [4.659, 3.312, 24.866], [2.905, 5.712, 22.86], [-0.421, 5.736, 20.774], [1.199, 4.469, 20.419], [6.407, 5.713, 22.858], [2.908, 2.989, 23.052], [4.657, 5.754, 24.815], [2.908, 4.461, 24.443], [8.161, 3.313, 24.869], [1.156, 1.878, 23.338], [6.709, 1.486, 19.321], [4.66, 8.564, 24.866], [6.409, 4.46, 24.441], [1.159, 5.756, 24.822], [8.268, 9.548, 21.26], [5.074, 2.592, 14.641], [0.77, 10.769, 17.515], [8.334, 8.234, 19.964], [10.087, 2.322, 12.08], [3.29, 1.567, 19.018], [2.747, 2.464, 16.449], [0.794, 8.644, 18.436], [9.69, 7.105, 19.37], [2.078, 8.014, 16.606], [1.375, 4.312, 15.269], [2.404, 10.088, 12.015], [3.986, 7.814, 14.833], [5.484, 9.0, 12.266], [9.504, 9.502, 19.134], [3.448, 9.5, 13.821], [7.145, 4.823, 17.268], [7.085, 3.99, 12.081], [-0.256, 2.061, 15.239], [0.239, 6.324, 15.754], [1.195, 6.812, 21.284], [0.39, 2.988, 19.858], [9.468, 4.599, 13.701], [-0.342, 8.173, 16.986], [6.3, 1.665, 15.997], [8.318, 3.231, 18.042], [5.635, 3.272, 17.482], [4.912, 10.335, 14.571], [8.561, 3.072, 13.537]]}, "run_times": ["melt and quench of 2 cells with the learned potential PET-MAD, 64 runs (173 atoms): 2,999 to 6,741 s each on 4 vCPUs (AMD EPYC, Intel Xeon).", "r²SCAN relaxation, 126 runs (173 atoms): 633 to 6,068 s each on 16 vCPUs (AMD EPYC, Intel Xeon).", "HSE06 single point, 4 runs (173 atoms): 687 to 966 s each on 16 vCPUs (AMD EPYC, Intel Xeon)."]}